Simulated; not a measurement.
{"formula": "BaCu2BS4", "space_group": "I-42m", "property": "relaxed structure and formation energy", "method": {"name": "r²SCAN", "program": "dft", "known_error": "On compounds other than oxides and halides in our tests, it missed measured formation enthalpies by 0.06 eV per atom and volumes by 1.6% on average. Its competing phases and elements may have used any of our builds. Put on one zero, their energies agreed within 0.13 meV per atom in nine of ten, but about one magnetic run in fifty ended in another state."}, "notes": ["A learned potential took the relaxation's first steps, and DFT finished it. No distortion of lower symmetry was looked for, except any that an order of spins or orbitals brings, so the crystal may be unstable against one.", "The hull is built from a list of measured and predicted phases of these elements, in the same method. Most of those were relaxed by a learned potential and then loosely by DFT, which in a few left the potential's cell as it was.", "In our tests the cohesive energies of 22 transition metals missed by 0.4 eV per atom on average, and a compound carries its elements' errors in proportion.", "The states at the Fermi level are averaged over about 0.1 eV.", "Our list of phases has no other structure of this formula, so none was compared."], "caution": "Some of these results are doubtful; see the notes after them.", "values": {"formation_energy_eV_per_atom": -0.87, "energy_above_hull_meV_per_atom": 85, "cohesive_energy_eV_per_atom": 4.35, "band_gap_eV": 0.0, "states_at_fermi_level_per_eV_per_atom": 0.44, "unenhanced_sommerfeld_coefficient_mJ_per_K2_per_mol_of_atoms": 1.04, "density_g_per_cm3": 4.47, "volume_Å3_per_atom": 18.72, "magnetic_order": "ferromagnetic", "kind_of_order_is_decided_in_this_method": false, "net_moment_μB_per_formula_unit": 0.58, "dimensions_of_bonding": 3, "is_polar": false, "nearest_neighbours_Å": {"B–S": 1.93, "Cu–S": 2.41, "Ba–S": 3.01}, "neighbours": {"Ba": "8 S (4 at 3.01 and 4 at 3.22 Å) [distorted BaS₈ triangular dodecahedron]", "Cu": "4 S at 2.41 Å [CuS₄, with angles of 97 and 139°]", "B": "4 S at 1.93 Å", "S": "1 B at 1.93 Å, 2 Cu at 2.41 Å and 2 Ba at 3.01 and 3.22 Å"}, "shortest_distances_of_other_pairs_Å": {"Ba–Cu": 3.66, "Cu–Cu": 3.96}, "lowest_mixture_of_other_formulas": [{"formula": "Ba7B4S13", "space_group": "C2/c", "share_of_atoms": 0.429, "formation_energy_eV_per_atom": -1.745, "structure_is_from": "the Materials Project"}, {"formula": "Cu3BS4", "space_group": "I-42m", "share_of_atoms": 0.429, "formation_energy_eV_per_atom": -0.401, "structure_is_from": "Alexandria"}, {"formula": "Cu3S2", "space_group": "P-42_1m", "share_of_atoms": 0.134, "formation_energy_eV_per_atom": -0.267, "structure_is_by_analogy": true}, {"formula": "Cu", "share_of_atoms": 0.009}], "energy_above_that_mixture_meV_per_atom": 85}, "structure": {"cell": {"a": 6.15, "c": 7.917}, "sites": [["Ba", "2a", 0, 0, 0], ["Cu", "4d", 0, 0.5, 0.25], ["B", "2b", 0, 0, 0.5], ["S", "8i", 0.1796, 0.1796, 0.3562]], "relaxed_in": "r²SCAN", "before_relaxation": {"source": "a calculated one from the Alexandria database", "space_group": "I-42m", "cell": {"a": 6.172, "c": 8.006}, "sites": [["Ba", "2a", 0, 0, 0], ["Cu", "4d", 0, 0.5, 0.25], ["B", "2b", 0, 0, 0.5], ["S", "8i", 0.1785, 0.1785, 0.3568]]}}, "notes_on_the_results": {"notes": ["Through its 8 S, Ba shares edges with 8 Cu and 2 B, and corners with 8 Ba and 4 B. Through its 4 S, Cu shares edges with 4 Ba, and corners with 4 Cu (Cu–S–Cu 129°) and 4 B. Through its 4 S, B shares edges with 2 Ba, and corners with 4 Ba and 8 Cu.", "The formation energy is relative to bcc Ba, fcc Cu, α-rhombohedral B and orthorhombic S₈.", "The magnetic order is undecided, since the lowest states are too close to rank with confidence. DFT often gives a metal weak moments that the real one lacks, so this one's may not be real."]}, "run_times": {"relaxation_and_ground_state": ["The learned potential PET-MAD, first guess at the structure, which DFT may not use (8 atoms): 9 s on 4 vCPUs (Intel Xeon).", "r²SCAN single point, 11 runs: from 14 s (8 atoms, 192 k-points, light settings) to 63 s (16 atoms, 96 k-points, spin-polarised, light settings) on 4 vCPUs (Intel Xeon), summing to 6.3 min.", "r²SCAN single point, 2 runs (16 atoms, 108 k-points, spin-polarised, light settings): 16 s each on 16 vCPUs (Intel Xeon).", "r²SCAN relaxation (8 atoms, 7×7×7 k-mesh, spin-polarised, 6 steps): 20 s on 16 vCPUs (Intel Xeon).", "r²SCAN single point with band energies (8 atoms, 576 k-points, bands at 145 k-points, spin-polarised): 45 s on 16 vCPUs (Intel Xeon).", "r²SCAN single point with band energies, 2 runs (8 atoms, 576 k-points, spin-polarised): 70 s (bands at 10 k-points) and 73 s (bands at 17 k-points) on 4 vCPUs (Intel Xeon).", "Together these used 61 vCPU-minutes."]}}